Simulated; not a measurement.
{"formula": "U3Pt4", "space_group": "R-3", "property": "relaxed structure and formation energy", "method": {"name": "r²SCAN", "program": "dft", "known_error": "On compounds of Pa to Cm in our tests, with or without rVV10, it missed over 50 measured formation enthalpies by 0.07 to 0.08 eV per atom and 147 volumes by 2.2% on average. Its competing phases and elements may have used any of our builds. Put on one zero, their energies agreed within 0.13 meV per atom in nine of ten, but about one magnetic run in fifty ended in another state."}, "notes": ["A learned potential took the relaxation's first steps, and DFT finished it. No distortion of lower symmetry was looked for, except any that an order of spins or orbitals brings, so the crystal may be unstable against one.", "The values with spin–orbit coupling rest on a further run, with no atom moved and the spins started along c. All the others leave it out. With Pa to Cm we haven't tested the coupling's effect on the formation energy against measurement, and it can differ much between functionals and between programs.", "The hull is built from a list of measured and predicted phases of these elements, in the same method. Most of those were relaxed by a learned potential and then loosely by DFT, which in a few left the potential's cell as it was.", "In our tests the cohesive energies of 22 transition metals missed by 0.4 eV per atom on average, and a compound carries its elements' errors in proportion.", "In our tests the cohesive energies of Th to Cm missed by up to 1 eV per atom.", "The states at the Fermi level are averaged over about 0.1 eV.", "A label such as Pt1 counts that element's sites, in the structure's order.", "The formation energy is relative to α-U and fcc Pt.", "Our list of phases has no other structure of this formula, so none was compared.", "A partly filled 5f shell has several states in r²SCAN, and a calculation can end in one that is up to 0.1 eV per atom above the lowest, with another gap and another ranking of the magnetic orders. In our tests, r²SCAN's volumes for metals with moments on uranium ran from 4% too small to 7% too large.", "The moments on uranium are the spins alone, without the orbital moment, which opposes the spin and is usually as large or larger. The real moments on uranium, and their order, may be quite different, and in many such metals they vanish.", "Uranium has no stable isotope, so this crystal is radioactive.", "DFT can miss strong correlation in the 5f bands of uranium, so the real states at the Fermi level may be quite different.", "r²SCAN can give a metal moments that are too large, or that the real one lacks, and can choose the wrong order."], "structure": {"cell": {"a": 13.442, "c": 5.692}, "sites": [["U", "18f", 0.0439, 0.2115, 0.2399], ["Pt", "3a", 0, 0, 0], ["Pt", "3b", 0, 0, 0.5], ["Pt", "18f", 0.0542, 0.2735, 0.7225]], "relaxed_in": "r²SCAN", "before_relaxation": {"source": "a calculated one from the Open Quantum Materials Database", "space_group": "R-3", "cell": {"a": 13.277, "c": 5.67}, "sites": [["U", "18f", 0.0496, 0.2138, 0.2374], ["Pt", "3a", 0, 0, 0], ["Pt", "3b", 0, 0, 0.5], ["Pt", "18f", 0.0551, 0.2736, 0.7186]]}}, "values": {"formation_energy_eV_per_atom": -0.877, "energy_above_hull_meV_per_atom": 18, "cohesive_energy_eV_per_atom": 6.47, "band_gap_eV": 0.0, "states_at_fermi_level_per_eV_per_atom": 1.33, "unenhanced_sommerfeld_coefficient_mJ_per_K2_per_mol_of_atoms": 3.13, "density_g_per_cm3": 16.72, "volume_Å3_per_atom": 21.21, "magnetic_order": "ferromagnetic", "kind_of_order_is_decided_in_this_method": true, "net_moment_μB_per_formula_unit": 7.82, "formation_energy_with_spin_orbit_eV_per_atom": -0.873, "band_gap_with_spin_orbit_eV": 0.0, "states_at_fermi_level_with_spin_orbit_per_eV_per_atom": 1.41, "dimensions_of_bonding": 3, "is_polar": false, "nearest_neighbours_Å": {"Pt–Pt": 2.85, "U–Pt": 2.85}, "neighbours": {"U": "9 Pt at 2.85 to 3.33 Å and 3 U (1 at 3.46 and 2 at 3.77 Å)", "Pt1": "2 Pt at 2.85 Å and 6 U at 2.94 Å", "Pt2": "2 Pt at 2.85 Å and 6 U at 2.99 Å", "Pt3": "7 U at 2.85 to 3.33 Å and 3 Pt (1 at 2.91 and 2 at 2.98 Å)"}, "lowest_mixture_of_other_formulas": [{"formula": "UPt", "space_group": "Cmcm", "share_of_atoms": 0.571, "formation_energy_eV_per_atom": -0.845, "structure_is_from": "the Materials Project"}, {"formula": "UPt2", "space_group": "I4/mmm", "share_of_atoms": 0.429, "formation_energy_eV_per_atom": -0.963, "structure_is_by_analogy": true}], "energy_above_that_mixture_meV_per_atom": 18}, "notes_on_the_results": {"notes": ["The UPt₂ in the mixture lies 45 meV per atom below a measured form, which is in space group Cmcm (COD 2310212).", "The relaxed crystal is itself among the listed phases, one built by analogy with a form of Ce₃Pt₄."]}, "run_times": {"relaxation_and_ground_state": ["r²SCAN single point, 2 runs (14 atoms, spin-polarised): 1.9 min (36 k-points) and 5.7 min (320 k-points) on 4 vCPUs.", "r²SCAN relaxation (14 atoms, 135 k-points, spin-polarised, 7 steps): 47 s on one H100 GPU.", "r²SCAN relaxation (14 atoms, 320 k-points, spin-polarised, 6 steps): 19 min on 16 vCPUs (AMD EPYC).", "r²SCAN single point (14 atoms, 175 k-points, light settings): 23 s on 4 vCPUs (AMD EPYC).", "r²SCAN single point, 13 runs (spin-polarised): from 14 s (14 atoms, 175 k-points, light settings) to 3.2 min (28 atoms, 128 k-points, light settings) on 16 vCPUs (AMD EPYC), summing to 15 min.", "r²SCAN single point with band energies (14 atoms, 320 k-points, bands at 154 k-points, spin-polarised): 2.1 min on 16 vCPUs (AMD EPYC).", "r²SCAN single point with density of states (14 atoms, 80 k-points, 640-point k-mesh for the density of states, spin-polarised): 67 s on 16 vCPUs (AMD EPYC).", "r²SCAN+SOC single point with density of states (14 atoms, 80 k-points, 640-point k-mesh for the density of states): 43 s on one H100 GPU.", "Together these used 11 vCPU-hours and 90 s of an H100."]}}